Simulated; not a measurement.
{"formula": "HgMn4Cl8", "space_group": "C2/m", "property": "relaxed structure and formation energy", "method": {"name": "r²SCAN+U (U = 1.7 eV on Mn)", "program": "dft", "known_error": "On oxides and halides with a U in our tests, it missed measured formation enthalpies by 0.03 eV per atom and volumes by 1% on average. Its competing phases and elements may have used any of our builds. Put on one zero, their energies agreed within 0.13 meV per atom in nine of ten, but about one magnetic run in fifty ended in another state."}, "notes": ["A learned potential took the relaxation's first steps, and DFT finished it. No distortion of lower symmetry was looked for, except any that an order of spins or orbitals brings, so the crystal may be unstable against one.", "The values with spin–orbit coupling rest on a further run, with no atom moved and the spins started along c. All the others leave it out.", "The hull is built from a list of measured and predicted phases of these elements, in the same method. Most of those were relaxed by a learned potential and then loosely by DFT, which in a few left the potential's cell as it was.", "The energies of the metals with a U, and of O₂, F₂ and Cl₂, each have a shift that is fitted to measured formation enthalpies.", "A label such as Mn1 counts that element's sites, in the structure's order.", "The formation energy is relative to solid Hg, Mn's fitted energy and Cl₂'s fitted energy.", "Our list of phases has no other structure of this formula, so none was compared.", "In our tests on five chlorides and bromides, the gap in r²SCAN with a U was up to 1.5 eV too narrow.", "r²SCAN+U can choose the wrong magnetic order, or give one to a crystal that really has none."], "values": {"formation_energy_eV_per_atom": -1.485, "energy_above_hull_meV_per_atom": 27, "band_gap_eV": 2.51, "gap_is_direct": false, "least_direct_gap_eV": 2.7, "density_g_per_cm3": 3.68, "volume_Å3_per_atom": 24.41, "magnetic_order": "ferrimagnetic", "kind_of_order_is_decided_in_this_method": true, "net_moment_μB_per_formula_unit": 0.0, "formation_energy_with_spin_orbit_eV_per_atom": -1.478, "band_gap_with_spin_orbit_eV": 2.52, "dimensions_of_bonding": 3, "is_polar": false, "nearest_neighbours_Å": {"Mn–Cl": 2.53, "Hg–Hg": 3.73}, "neighbours": {"Hg": "2 Hg at 3.73 Å (180° apart)", "Mn1 and Mn2": "6 Cl at 2.53 to 2.59 Å [MnCl₆ octahedron, angles 85 to 95°]", "Cl1, Cl2, Cl3 and Cl4": "3 Mn at 2.53 to 2.59 Å"}, "shortest_distances_of_other_pairs_Å": {"Mn–Mn": 3.73}, "lowest_mixture_of_other_formulas": [{"formula": "MnCl2", "space_group": "R-3m", "share_of_atoms": 0.923, "formation_energy_eV_per_atom": -1.637, "structure_is_from": "the Materials Project"}, {"formula": "Hg", "share_of_atoms": 0.077}], "energy_above_that_mixture_meV_per_atom": 27}, "structure": {"cell": {"a": 18.101, "b": 3.729, "c": 12.492, "beta": 131.19}, "sites": [["Hg", "2a", 0, 0, 0], ["Mn", "4i", 0.1473, 0, 0.4702], ["Mn", "4i", 0.3364, 0, 0.1744], ["Cl", "4i", 0.0398, 0, 0.7338], ["Cl", "4i", 0.2896, 0, 0.929], ["Cl", "4i", 0.3363, 0, 0.6518], ["Cl", "4i", 0.3631, 0, 0.4029]], "relaxed_in": "r²SCAN+U (U = 1.7 eV on Mn)", "before_relaxation": {"source": "a calculated one from the Alexandria database", "space_group": "C2/m", "cell": {"a": 18.459, "b": 3.717, "c": 12.897, "beta": 132.89}, "sites": [["Hg", "2a", 0, 0, 0], ["Mn", "4i", 0.1509, 0, 0.4781], ["Mn", "4i", 0.3344, 0, 0.1747], ["Cl", "4i", 0.0405, 0, 0.7223], ["Cl", "4i", 0.2923, 0, 0.938], ["Cl", "4i", 0.3412, 0, 0.6479], ["Cl", "4i", 0.3513, 0, 0.3916]]}}, "notes_on_the_results": {"notes": ["Through its 6 Cl, each Mn shares edges with 4 Mn, and corners with 4 Mn (Mn–Cl–Mn 130 to 131°). That count leaves out Hg.", "Its opposed Mn moments are equal, as in an antiferromagnet, and it counts as ferrimagnetic only because no symmetry relates their sites.", "Occupations of the d shells' natural orbitals, out of 1 for each spin, with U = 1.7 eV on Mn: Mn1, majority 1.00 × 3, 0.99 × 2 and minority 0.10, 0.09, 0.02 × 3; Mn2, majority 1.00 × 3, 0.99 × 2 and minority 0.10, 0.09, 0.02 × 3.", "The band gap is indirect, from the zone-boundary point k = (0.5, 0.5, −0.5) to the zone-boundary point k = (1, 0, 0). Both edges of the gap belong to the spin of the negative moments. The least direct gap within one spin lies at the zone-boundary point k = (0.5, 0.5, −0.5). Here k is in the reciprocal axes of the conventional cell."]}, "run_times": {"relaxation_and_ground_state": ["The learned potential PET-OMat, first guess at the structure, which DFT may not use (13 atoms): 11 s on 4 vCPUs (AMD EPYC).", "r²SCAN+U single point, 19 runs (spin-polarised): from 14 s (13 atoms, 24 k-points, light settings) to 33 s (13 atoms, 40 k-points) on 4 vCPUs (Intel Xeon), summing to 6.7 min.", "r²SCAN+U single point, 8 runs (26 atoms, 12 k-points, spin-polarised, light settings): 7 to 14 s each on 16 vCPUs (Intel Xeon), summing to 91 s.", "r²SCAN+U relaxation, 5 runs (spin-polarised): from 18 s (13 atoms, 135 k-points, 2 steps) to 77 s (26 atoms, 80 k-points, 4 steps) on 16 vCPUs (Intel Xeon), summing to 2.8 min.", "r²SCAN+U single point with band energies, 2 runs (13 atoms, 160 k-points, spin-polarised): 22 s (bands at 61 k-points) and 22 s (bands at 17 k-points) on 16 vCPUs (Intel Xeon).", "r²SCAN+U single point with band energies (13 atoms, 24 k-points, bands at 10 k-points, spin-polarised): 24 s on 4 vCPUs (Intel Xeon).", "r²SCAN+U+SOC single point with band energies (13 atoms, 24 k-points, bands at 10 k-points): 28 s on 16 vCPUs (Intel Xeon).", "Together these used 1.9 vCPU-hours."]}}